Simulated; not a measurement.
{"formula": "GeSi7O16", "space_group": "P3_121", "property": "elastic stiffness", "method": {"name": "r²SCAN, from the stresses under strains of about 1% with the atoms relaxed, at 0 K", "program": "dft", "known_error": "In our tests of r²SCAN on semiconductors and insulators without moments, the bulk modulus was typically 6% from the measured one (167 crystals), and the shear modulus 4%, mostly too high (57)."}, "notes": ["The constants are the independent ones, in Voigt's notation, with x along a and y in the plane of a and b.", "The first three moduli are a polycrystal's, as Hill's means of Reuss's and Voigt's bounds, and they give the sound speeds and the Debye temperature. The hydrostatic bulk modulus is a single crystal's, in the limit of zero pressure. The minimum conductivity is Cahill's estimate of what vibrations alone would carry in the same solid fully disordered, at high temperature, and isn't the crystal's.", "An elastically stable crystal can still have unstable vibrations.", "The remaining notes are on the crystal's structure and ground state.", "The gap in r²SCAN is typically 20 to 30% too narrow, by our tests."], "values": {"bulk_modulus_GPa": 40.4, "shear_modulus_GPa": 40.9, "young_modulus_GPa": 91.8, "poisson_ratio": 0.12, "elastically_stable": true, "elastic_constants_GPa": {"C11": 81.7, "C12": 14.5, "C13": 16.4, "C33": 109, "C44": 56.3, "C14": 15.1}, "density_g_per_cm3": 2.86, "hydrostatic_bulk_modulus_GPa": 40.0, "bulk_modulus_bounds_GPa": [40.0, 40.8], "shear_modulus_bounds_GPa": [37.6, 44.2], "universal_anisotropy_index": 0.9, "bulk_over_shear_modulus": 0.99, "young_moduli_along_x_y_z_GPa": [71.7, 71.7, 103], "linear_compressibilities_along_x_y_z_per_TPa": [9.31, 9.31, 6.38], "longitudinal_sound_speed_km_per_s": 5.76, "transverse_sound_speed_km_per_s": 3.79, "mean_sound_speed_km_per_s": 4.15, "debye_temperature_K": 529, "minimum_lattice_thermal_conductivity_W_per_m_K": 1.4}, "structure": {"cell": {"a": 9.863, "c": 10.869}, "sites": [["Ge", "3a", 0.2342, 0, "1/3"], ["Si", "3a", 0.7353, 0, "1/3"], ["Si", "3b", 0.236, 0, "5/6"], ["Si", "3b", 0.7286, 0, "5/6"], ["Si", "6c", 0.2319, 0.5015, 0.3364], ["Si", "6c", 0.2345, 0.501, 0.8372], ["O", "6c", 0.0569, 0.8515, 0.28], ["O", "6c", 0.0657, 0.3689, 0.7857], ["O", "6c", 0.0721, 0.3667, 0.2747], ["O", "6c", 0.0735, 0.8663, 0.7739], ["O", "6c", 0.1336, 0.7057, 0.6092], ["O", "6c", 0.1417, 0.7081, 0.1136], ["O", "6c", 0.2057, 0.6379, 0.3937], ["O", "6c", 0.2106, 0.6373, 0.8961]], "relaxed_in": "r²SCAN", "starting_structure": "an ordered model of a disordered alloy, made by putting other elements into a structure from the Materials Project or the Crystallography Open Database and relaxing it with the learned potential PET-OMat"}, "ground_state": {"method": "r²SCAN", "program": "dft", "energy_above_hull_meV_per_atom": 13, "magnetic_order": "none"}, "run_times": {"this_property": ["r²SCAN relaxation in a fixed cell for the elastic constants, 5 runs (72 atoms, 3×3×3 k-mesh): from 31 s (2 steps) to 77 s (5 steps) on 16 vCPUs (AMD EPYC), summing to 5.5 min."]}}